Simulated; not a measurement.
{"formula": "Y3NiAlS7", "space_group": "P6_3", "property": "band gap and magnetic moments under pressure", "method": {"name": "r²SCAN, from cells of slightly less and more volume with the shape and atoms relaxed, at 0 K", "program": "dft", "known_error": "In our tests of r²SCAN on nine mostly stiff crystals without moments, the gap's dE/d ln V was on average 1.0 eV from the measured one and its dE/dP 7 meV per GPa, though a soft crystal's error per GPa can be many times that, and those tests say nothing of a magnet's slopes."}, "notes": ["The remaining notes are on the crystal's structure and ground state.", "r²SCAN can choose the wrong magnetic order, or give one to a crystal that really has none."], "caution": "The crystal's structure or ground state is in some doubt; see the notes after the results.", "structure": {"cell": {"a": 9.578, "c": 6.148}, "sites": [["Y", "6c", 0.1545, 0.3769, 0], ["Ni", "2a", 0, 0, 0.3337], ["Al", "2b", "1/3", "2/3", 0.4258], ["S", "2b", "1/3", "2/3", 0.7883], ["S", "6c", 0.0907, 0.5694, 0.2717], ["S", "6c", 0.1003, 0.2314, 0.5945]], "relaxed_in": "r²SCAN", "starting_structure": "a calculated one from the Materials Project"}, "values": {"gap_slope_with_pressure_meV_per_GPa": -25.7, "gap_slope_with_log_volume_eV": 1.74, "least_direct_gap_slope_with_log_volume_eV": 1.37, "log_moment_slope_with_log_volume": 0.11, "hydrostatic_bulk_modulus_GPa": 67.4}, "ground_state": {"method": "r²SCAN", "program": "dft", "energy_above_hull_meV_per_atom": 4, "band_gap_eV": 1.63, "magnetic_order": "antiferromagnetic"}, "notes_on_the_results": {"notes": ["With 2% less and more volume (steps of 0.02 in ln V), and the shape and atoms relaxed, in the same magnetic order, the pressure changes by +1.41 and −1.29 GPa, which is a bulk modulus of 67.4 GPa. Each 1% of volume changes a by 0.36% and c by 0.28%.", "The r²SCAN gap changes by −35 meV when squeezed and by +34 meV when stretched, so dE/d ln V is 1.74 eV and dE/dP is −25.7 meV per GPa.", "The least direct gap changes by −28 meV when squeezed and by +27 meV when stretched, so its dE/d ln V is 1.37 eV and its dE/dP is −20.3 meV per GPa.", "The integral of the spin density's size, which is 0.16 μB per atom, changes by −0.23% when squeezed and by +0.22% when stretched, so d ln m/d ln V is 0.11.", "The remaining notes are on the crystal's structure and ground state.", "Without a U, the gap in r²SCAN of a compound with moments on an open d shell can be several times too narrow."]}, "run_times": {"this_property": ["r²SCAN relaxation in a fixed cell, 5 runs (24 atoms, 96 k-points, spin-polarised): from 51 s (3 steps) to 86 s (5 steps) on 16 vCPUs (AMD EPYC), summing to 5.5 min.", "r²SCAN single point with band energies, 3 runs (24 atoms, 96 k-points, bands at 44 k-points, spin-polarised): 46 to 51 s each on 16 vCPUs (AMD EPYC), summing to 2.4 min.", "Together these used 2.1 vCPU-hours."]}}